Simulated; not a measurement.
{"formula": "CaIn", "space_group": "Cmmm", "property": "orbital make-up of the electronic states", "method": {"name": "r²SCAN, with Löwdin's projections of the states", "program": "our DFT code", "known_error": "In our tests on 61 crystals, our DFT code and VASP agreed within 0.05 eV on a centre and 1 point on a share nine times in ten, but another choice of orbitals often changes a share by 10 to 60% of itself, and typically moves a centre by 0.1 eV, or by 0.3 for an early metal's d and 0.7 for a metal's p."}, "notes": ["Our DFT code projects the states on free atoms' orbitals, made orthogonal by Löwdin's method, and our own script averages over energy, so counts and shares are approximate.", "A shell's centre is the mean energy of the middle 80% of its filled states, over all its element's atoms, and its marks are the means around their 10% and 90% points. Its count includes its share of the bonds, so a formally empty shell has one too.", "Energies are from the Fermi level, and states are counted down to −17 eV. A shell may have gaps between its marks, so its centre is a mean and needn't be a level. Weight in a distant band can pull a mark far out, and the centre too.", "Densities of states are of both spins, and are converged to about 5%, except beside narrow peaks and in dips. Those at the Fermi level are averaged over about 0.1 eV, so beside a steep edge they take in its tail.", "The rest of the states lies in shells that aren't named, such as most elements' outer s, or in no orbital, as between the atoms. Most metals' empty p shells aren't projected on, so their neighbours' counts and shares take in part of that weight.", "The empty d shell of Ca is projected on for the shares, and not for the counts.", "The d shell of Ca is wide enough to take in part of the neighbours' states, so its weight at the Fermi level can be too high.", "These states are calculated without spin–orbit coupling, which would split In 5p."], "structure": {"cell": {"a": 7.418, "b": 8.252, "c": 3.689}, "sites": [["Ca", "4i", 0, 0.2221, 0], ["In", "4h", 0.289, 0, 0.5]], "relaxed_in": "r²SCAN", "starting_structure": "a calculated one from the Alexandria database"}, "values": {"filled_shells": {"In 5s": {"electrons_per_atom": 1.5, "centre_eV": -5.31, "lower_mark_eV": -7.0, "upper_mark_eV": -2.4}, "In 5p": {"electrons_per_atom": 2.8, "centre_eV": -1.66, "lower_mark_eV": -4.7, "upper_mark_eV": -0.4}}, "states_at_the_fermi_level_per_eV_per_atom": 0.39, "mean_states_per_eV_per_atom_in_ranges_from_the_fermi_level": {"−1.5 to 0 eV": 0.61, "−0.3 to 0 eV": 0.43, "0 to 0.3 eV": 0.39, "0 to 1.5 eV": 0.49}, "shares_at_the_fermi_level_percent": {"In 5p": 54, "Ca 3d": 36, "In 5s": 6, "the rest": 4}, "states_at_the_fermi_level_per_eV_per_atom_of_its_element": {"Ca 3d": 0.28, "In 5s": 0.048, "In 5p": 0.43}}, "ground_state": {"method": "r²SCAN", "program": "our DFT code", "energy_above_hull_meV_per_atom": 0, "magnetic_order": "none"}, "notes_on_the_results": {"notes": ["Within 1.5 eV of the Fermi level the density of states, per eV and atom and averaged over about 0.1 eV, is highest (0.87) at −1.30 eV. It stays above half of that from −2.03 to −0.53 eV, which reaches beyond those 1.5 eV. Within 1.5 eV of the Fermi level it is lowest (0.39) at +0.20 eV."]}, "run_times": {"this_property": ["Our DFT code, r²SCAN single point with density of states, 2 runs (4 atoms, 490 k-points, 2,592-point k-mesh for the density of states): 38 to 43 s each on 4 vCPUs (Intel Xeon).", "Of these, the runs added for the analysis of the shells (methods run: r²SCAN) used 2.9 vCPU-minutes.", "Of these, the runs added for the analysis of the Fermi level (methods run: r²SCAN) used 2.5 vCPU-minutes.", "A calculation may also rest on runs that weren't added for it."]}}